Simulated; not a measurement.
{"formula": "EuNi5As3", "space_group": "Cmcm", "property": "surface energy and work function", "of": {"face": "(0 2 1)", "termination": "half a plane of Ni, with Eu at 0.42 Å beneath it as cut"}, "method": {"name": "r²SCAN on a slab", "program": "dft", "known_error": "In our r²SCAN tests on four faces of Fe and Ni, work functions were 0.25 to 1.0 eV too low, and Fe's mean surface energy matched measurement; other magnets' are untested."}, "notes": ["The slab was started in the crystal's magnetic order, and no other was tried at the face.", "The surface stress is rough: in our test on one face of a metal, it went from 0.8 to 1.9 N/m with the mesh and the thickness.", "The moments are sizes, for each element's outermost atoms, however deep those lie. Each is within a sphere whose radius is about 0.4 of its atom's shortest bond, so a change in that bond at the face changes the value by that alone.", "The cut leaves half of one plane on each side, and a face that ends in a whole plane can have very different values.", "The slab is bare and stoichiometric. A learned potential (PET-OMat) chose its cut and starting positions, from which r²SCAN relaxed it. A reconstruction may have been missed, and no other thickness was tried.", "The remaining notes are on the crystal's structure and ground state.", "r²SCAN puts Eu's filled 4f levels too high, which narrows the gap of a compound of divalent Eu or closes it, and its volume can be 5% too small.", "r²SCAN can choose the wrong magnetic order in a metal."], "caution": "The crystal's structure or ground state is in some doubt; see the notes after the results.", "structure": {"cell": {"a": 3.712, "b": 12.093, "c": 11.755}, "sites": [["Eu", "4c", 0, 0.1638, 0.25], ["Ni", "4a", 0, 0, 0], ["Ni", "8f", 0, 0.1933, 0.5668], ["Ni", "8f", 0, 0.4513, 0.1444], ["As", "4c", 0, 0.8853, 0.25], ["As", "8f", 0, 0.3789, 0.543]], "relaxed_in": "r²SCAN", "starting_structure": "a calculated one from the Materials Project", "slab": {"atoms": 72, "thickness_A": 10.8, "surface_cell": {"a": 3.71, "b": 26.44, "gamma": 90.0}}}, "values": {"surface_energy_J_per_m2": 1.37, "work_function_eV": 3.8, "tensile_surface_stress_averaged_over_directions_N_per_m": 0.8, "outer_atoms_move_out_from_slab_middle_A": {"Ni": -0.28}, "moment_within_spheres_of_topmost_atoms_μB": {"Eu": 6.84}, "their_moment_within_spheres_in_the_crystal_μB": {"Eu": 6.76}}, "ground_state": {"method": "r²SCAN", "program": "dft", "energy_above_hull_meV_per_atom": 0, "magnetic_order": "antiferromagnetic", "kind_of_order_is_decided_in_this_method": false}, "notes_on_the_results": {"notes": ["The cut breaks 16.3 Eu–Ni (3.40 Å), 12.2 Eu–As (3.10 to 3.37 Å), 12.2 Ni–As (2.26 to 2.42 Å) and 10.2 Ni–Ni (2.47 to 2.79 Å) bonds per nm², for the two new faces together.", "Another cut of this face gives 1.38 J/m², as the mean of its two sides.", "The remaining notes are on the crystal's structure and ground state.", "The magnetic order is undecided, since the lowest states are too close to rank with confidence."]}, "run_times": {"this_property": ["The learned potential PET-OMat, first guess at the structure, which DFT may not use (36 atoms): 10 s on 4 vCPUs (AMD EPYC).", "The learned potential PET-OMat, screening and relaxations of candidate slabs, 3 runs (at most 96 atoms): from 53 s (1 face) to 3.5 min (4 faces) on 16 vCPUs (AMD EPYC), summing to 5.3 min.", "r²SCAN relaxation in a fixed cell, 6 runs (spin-polarised, cell with vacuum): from 2.3 min (36 atoms, 30 k-points, 4 steps) to 15 min (72 atoms, 20 k-points, 5 steps) on 16 vCPUs (Intel Xeon), summing to 42 min.", "r²SCAN single point, 9 runs (spin-polarised): from 3.4 min (36 atoms, 75 k-points, cell with vacuum) to 22 min (72 atoms, 45 k-points, cell with vacuum) on 16 vCPUs (Intel Xeon), summing to 70 min.", "Together these used 31 vCPU-hours.", "These runs were for 6 cuts of its faces together."]}}